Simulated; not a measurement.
{"formula": "Li8TaNb7O24", "space_group": "R3", "property": "surface energy and band edges", "of": {"face": "(3 -1 -2 1)", "terminations": ["2 O, with 2 O at 0.24 Å, 2 O at 0.36 Å and TaNb3 at 0.55 Å beneath it as cut", "Li4O2, with 2 O at 0.21 Å, 2 O at 0.48 Å and 4 Nb at 0.71 Å beneath it as cut"]}, "method": {"name": "r²SCAN on a slab", "program": "dft"}, "notes": ["The cut breaks 12.4 Li–O (2.04 to 2.25 Å), 8.5 Nb–O (1.88 to 2.14 Å) and 0.8 Ta–O (1.90 Å) bonds per nm², for the two new faces together.", "The slab's two sides differ, so its energy and stress are their means, and any pair of numbers is in the order of the terminations.", "The slab is bare and stoichiometric. A learned potential (PET-OMat) chose its cut.", "The values leave out spin–orbit coupling.", "The remaining notes are on the crystal's structure and ground state.", "In a wide-gap oxide of Ti, V, Nb, Ta, Mo or W, the gap in r²SCAN is typically 0 to 15% below the measured edge of absorption, by our tests."], "caution": "Some of these results are doubtful; see the notes after them.", "values": {"mean_surface_energy_J_per_m2": null, "ionisation_energy_eV": null, "electron_affinity_eV": null}, "structure": {"cell": {"a": 10.274, "c": 13.874}, "sites": [["Li", "3a", 0, 0, 0], ["Li", "3a", 0, 0, 0.4978], ["Li", "9b", 0.0001, 0.4999, 0.4984], ["Li", "9b", 0.1666, 0.8326, 0.3323], ["Ta", "3a", 0, 0, 0.7836], ["Nb", "3a", 0, 0, 0.2802], ["Nb", "9b", 0.0021, 0.5017, 0.281], ["Nb", "9b", 0.1666, 0.8334, 0.1135], ["O", "9b", 0.0222, 0.1717, 0.2171], ["O", "9b", 0.022, 0.3508, 0.7168], ["O", "9b", 0.0225, 0.6721, 0.2174], ["O", "9b", 0.0237, 0.8515, 0.7173], ["O", "9b", 0.1494, 0.4777, 0.217], ["O", "9b", 0.1497, 0.6719, 0.7173], ["O", "9b", 0.1616, 0.0185, 0.8834], ["O", "9b", 0.1615, 0.1445, 0.3839]], "relaxed_in": "r²SCAN", "starting_structure": "an ordered model of a disordered alloy, made by putting other elements into a structure from the Materials Project or the Crystallography Open Database and relaxing it with the learned potential PET-OMat", "slab": {"atoms": 240, "thickness_A": 19.6, "surface_cell": {"a": 7.52, "b": 17.26, "gamma": 95.0}}}, "ground_state": {"method": "r²SCAN", "program": "dft", "energy_above_hull_meV_per_atom": 0, "magnetic_order": "none"}, "notes_on_the_results": {"notes": ["As cut, the slab has an electric field inside, from a polar cut or from charge that passes between its sides, and it wasn't relaxed. Another termination of this face needn't have one. Such a field tilts a slab's levels, and makes its energy depend on its thickness. So its figures are unreliable, and none is given as a value."], "on_the_method": {"known_error": "None applies, since it gives no value."}}, "run_times": {"this_property": ["The learned potential PET-OMat, first guess at the structure, which DFT may not use (40 atoms): 31 s on 4 vCPUs (AMD EPYC).", "The learned potential PET-OMat, screening and relaxations of candidate slabs, 8 runs: from 11 s (at most 128 atoms) to 12 min (at most 200 atoms, 6 faces) on 16 vCPUs, summing to 40 min.", "r²SCAN single point, 24 runs: from 19 s (40 atoms, 48 k-points) to 11 min (120 atoms, 64 k-points, cell with vacuum) on 16 vCPUs (AMD EPYC), summing to 70 min.", "r²SCAN single point, 4 runs (40 atoms): from 33 s to 44 s (both of those: 36 k-points) on 4 vCPUs (AMD EPYC), summing to 2.5 min.", "r²SCAN single point, 2 runs (240 atoms, 32 k-points, cell with vacuum): 11 to 14 min each on 32 vCPUs (AMD EPYC).", "r²SCAN relaxation in a fixed cell, 6 runs (cell with vacuum): from 2.3 min (160 atoms, 4 k-points, 8 steps) to 5.0 min (240 atoms, 4 k-points, 10 steps) on 16 vCPUs (AMD EPYC), summing to 21 min.", "r²SCAN single point with band energies, 3 runs (cell with vacuum): from 3.5 min (160 atoms, 6 k-points, bands at 17 k-points) to 7.5 min (240 atoms, 4 k-points, bands at 14 k-points) on 16 vCPUs (AMD EPYC), summing to 17 min.", "r²SCAN single point with band energies (40 atoms, 3×3×3 k-mesh, bands at 1 k-point): 15 s on 4 vCPUs (AMD EPYC).", "HSE06 single point with band energies (40 atoms, 3×3×3 k-mesh, bands at 3 k-points): 1.9 min on 16 vCPUs (AMD EPYC).", "HSE06 single point, 3 runs (cell with vacuum): from 41 min (120 atoms, 4 k-points) to 72 min (160 atoms, 2 k-points) on 32 vCPUs, summing to 2.7 h.", "Together these used 139 vCPU-hours.", "These runs were for 8 cuts of its faces together."]}}